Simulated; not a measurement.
{"formula": "Ca3AgC", "space_group": "P-1", "property": "orbital make-up of the electronic states", "method": {"name": "r²SCAN, with Löwdin's projections of the states", "program": "our DFT code", "known_error": "In our tests on 61 crystals, our DFT code and VASP agreed within 0.05 eV on a centre and 1 point on a share nine times in ten, but another choice of orbitals often changes a share by 10 to 60% of itself, and typically moves a centre by 0.1 eV, or by 0.3 for an early metal's d and 0.7 for a metal's p."}, "notes": ["Our DFT code projects the states on free atoms' orbitals, made orthogonal by Löwdin's method, and our own script averages over energy, so counts and shares are approximate.", "A shell's centre is the mean energy of the middle 80% of its filled states, over all its element's atoms, and its marks are the means around their 10% and 90% points. Its count includes its share of the bonds, so a formally empty shell has one too.", "Energies are from the Fermi level, and states are counted down to −12 eV, or −17 for C 2p. A shell may have gaps between its marks, so its centre is a mean and needn't be a level. Weight in a distant band can pull a mark far out, and the centre too.", "Densities of states are of both spins, and are converged to about 5%, except beside narrow peaks and in dips. Those at the Fermi level are averaged over about 0.1 eV, so beside a steep edge they take in its tail.", "The rest of the states lies in shells that aren't named, such as most elements' outer s, or in no orbital, as between the atoms. Most metals' empty p shells aren't projected on, so their neighbours' counts and shares take in part of that weight.", "The empty d shell of Ca is projected on for the shares, and not for the counts.", "The d shell of Ca is wide enough to take in part of the neighbours' states, so its weight at the Fermi level can be too high."], "values": {"filled_shells": {"Ag 4d": {"electrons_per_atom": 9.9, "centre_eV": -5.1, "lower_mark_eV": -5.4, "upper_mark_eV": -4.8}, "C 2p": {"electrons_per_atom": 3.5, "centre_eV": -4.65, "lower_mark_eV": -9.2, "upper_mark_eV": -1.8}}, "states_at_the_fermi_level_per_eV_per_atom": 0.69, "mean_states_per_eV_per_atom_in_ranges_from_the_fermi_level": {"−1.5 to 0 eV": 0.44, "−0.3 to 0 eV": 0.63, "0 to 0.3 eV": 0.73, "0 to 1.5 eV": 0.77}, "shares_at_the_fermi_level_percent": {"Ca 3d": 57, "C 2p": 10, "Ag 4d": 1, "the rest": 32}, "states_at_the_fermi_level_per_eV_per_atom_of_its_element": {"Ca 3d": 0.66, "Ag 4d": 0.024, "C 2p": 0.33}}, "structure": {"cell": {"a": 4.116, "b": 8.017, "c": 8.746, "alpha": 81.6, "beta": 82.75, "gamma": 77.55}, "sites": [["Ca", "2i", 0.003, 0.2458, 0.4518], ["Ca", "2i", 0.3335, 0.9828, 0.8102], ["Ca", "2i", 0.4276, 0.5781, 0.183], ["Ag", "2i", 0.067, 0.308, 0.0727], ["C", "2i", 0.4014, 0.9462, 0.5106]], "relaxed_in": "r²SCAN", "starting_structure": "a calculated one from the Alexandria database"}, "ground_state": {"method": "r²SCAN", "program": "our DFT code", "energy_above_hull_meV_per_atom": 102, "magnetic_order": "none"}, "notes_on_the_results": {"notes": ["Within 1.5 eV of the Fermi level the density of states, per eV and atom and averaged over about 0.1 eV, is highest (0.89) at +0.50 eV. Within 1.5 eV of the Fermi level it is lowest (0.26) at the lower end of that range."]}, "run_times": {"this_property": ["Our DFT code, r²SCAN single point with density of states, 2 runs (10 atoms, 180 k-points, 1,224-point k-mesh for the density of states): 60 to 61 s each on 16 vCPUs (Intel Xeon).", "Of these, the runs added for the analysis of the shells (methods run: r²SCAN) used 16 vCPU-minutes.", "Of these, the runs added for the analysis of the Fermi level (methods run: r²SCAN) used 16 vCPU-minutes.", "A calculation may also rest on runs that weren't added for it."]}}